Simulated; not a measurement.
{"material": "an amorphous solid of 57.5% SiO₂, 18.3% CaO, 9.9% MgO, 11.0% Na₂O, 3.3% Li₂O by moles", "nominal_atomic_percent": {"Ca": 6.72, "Li": 2.4, "Mg": 3.66, "Na": 8.09, "O": 57.96, "Si": 21.17}, "how_its_cells_were_made": "The learned potential PET-MAD-S 1.6 cooled 6 melts of about 100 atoms (starting temperature 3900 to 4200 K) at 110 to 120 K/ps, with its pressure corrected to DFT's, to 45% of their starting temperature, and then to 300 K in a few ps. VASP, in r²SCAN+rVV10 without spin, then relaxed each glass's atoms and volume at 0 K. Springs kept the hot anions from pairing. So fast a quench leaves more disorder than a real glass has, and the composition may really crystallise or unmix.", "cell": "Number 2 of 6. One cell's values scatter about the glass's.", "atoms_in_the_cell": {"Ca": 7, "Li": 2, "Mg": 3, "Na": 8, "O": 57, "Si": 21}, "structure": {"method": "A learned potential's quench, last relaxed in r²SCAN+rVV10 by our DFT code.", "cubic_cell_side_angstrom": 10.976, "positions_angstrom": {"Ca": [[7.09, 2.15, 0.39], [3.15, 1.53, 10.58], [0.87, 6.65, 2.64], [0.13, 10.97, 6.94], [0.14, 0.05, 2.0], [7.63, 7.7, 6.1], [5.23, 10.74, 5.36]], "Li": [[2.69, 9.2, 3.53], [9.8, 10.89, 10.46]], "Mg": [[2.19, 8.72, 6.22], [1.4, 3.44, 2.6], [9.81, 6.03, 5.02]], "Na": [[3.5, 8.68, 0.65], [9.73, 3.32, 9.7], [4.86, 8.05, 8.7], [7.52, 9.41, 2.6], [6.51, 1.46, 3.06], [6.02, 2.19, 8.17], [7.0, 4.26, 3.48], [4.08, 3.08, 5.06]], "O": [[1.62, 8.59, 10.26], [9.13, 9.98, 6.06], [2.82, 10.67, 9.12], [1.43, 3.82, 9.6], [7.66, 7.98, 0.77], [1.98, 3.74, 4.4], [10.03, 5.36, 3.1], [3.7, 8.83, 5.01], [0.08, 10.41, 8.99], [2.14, 10.92, 3.0], [9.69, 4.09, 0.83], [7.26, 0.69, 4.98], [7.91, 5.49, 5.33], [2.63, 6.2, 10.07], [10.6, 4.13, 5.59], [6.07, 3.57, 5.8], [8.29, 2.59, 2.47], [6.27, 8.8, 4.46], [0.34, 6.56, 9.02], [2.96, 7.49, 2.48], [5.25, 9.35, 10.53], [4.65, 0.66, 7.3], [4.08, 0.04, 1.28], [9.57, 10.54, 3.81], [7.69, 5.6, 1.68], [2.25, 10.73, 6.6], [3.06, 2.37, 1.96], [5.33, 1.11, 10.27], [8.98, 5.47, 9.21], [0.97, 6.18, 4.99], [2.46, 7.82, 7.89], [5.63, 3.2, 1.76], [6.73, 0.03, 1.24], [9.78, 1.51, 5.68], [9.34, 7.87, 4.3], [9.46, 1.58, 0.29], [9.55, 7.04, 7.09], [6.82, 5.32, 7.73], [7.3, 3.51, 9.62], [1.42, 4.87, 1.14], [10.96, 2.25, 2.36], [2.51, 2.01, 8.1], [8.45, 3.43, 6.95], [5.46, 7.62, 6.59], [6.58, 6.06, 10.25], [0.57, 9.22, 5.18], [4.43, 1.1, 3.8], [1.39, 0.17, 0.17], [9.23, 8.02, 9.63], [5.34, 6.81, 1.52], [3.61, 3.93, 0.04], [9.88, 9.46, 0.83], [9.97, 6.78, 0.94], [4.85, 6.56, 4.16], [3.78, 4.91, 2.5], [10.94, 2.63, 7.69], [1.83, 4.37, 6.96]], "Si": [[9.6, 2.58, 1.57], [9.33, 5.43, 1.67], [8.76, 0.34, 5.07], [5.48, 10.75, 0.26], [2.2, 4.78, 10.73], [1.76, 7.32, 9.21], [1.22, 4.67, 5.44], [7.38, 5.04, 9.23], [4.21, 6.49, 2.68], [10.01, 9.2, 4.8], [9.88, 2.97, 6.43], [4.15, 3.63, 1.58], [7.22, 4.47, 6.37], [3.44, 0.78, 2.61], [9.23, 8.13, 0.28], [3.15, 0.47, 7.7], [5.04, 7.92, 5.08], [1.4, 10.19, 9.87], [6.77, 6.62, 0.79], [9.76, 6.81, 8.64], [1.47, 3.25, 8.07]]}}, "density": {"method": "The volume that VASP's r²SCAN+rVV10 gave after the learned potential's quench.", "known_error": "It was 4% from the measured density (root mean square) in 45 oxide glasses and dense films.", "g_per_cm3": 2.58}, "thermal_conductivity": {"method": "Calculated by the harmonic theory of Allen and Feldman, in r²SCAN+rVV10 without spin, by our plane-wave PAW DFT code. That relaxed the cell's atoms again at its volume, to 0.003 eV/Å, and found its force constants by perturbation theory, at 500 eV and Γ. They were interpolated to 4×4×4 wavevectors, with the long-ranged forces of the Born charges. A mode's diffusivity sums its couplings to the others by the heat flux, and we gave that sum's delta function a Gaussian's standard deviation of 1.3 meV, which is four spacings of the lower half of the modes. The modes have Bose–Einstein statistics, and the structure is frozen at every temperature. Anharmonicity, the long free paths of sound waves, any electrons' heat and a film's interfaces are left out.", "known_error": "It usually reads low, and it failed its check on films. For about 55 bulk oxide glasses at room temperature, it gave a median 0.8 of the measured value, and 0.65 to 1.1 for eight in ten. About a quarter of those were measured as diffusivities, which we multiplied by our own heat capacities. For 19 oxide and nitride films the median was 0.8 too, but that range was 0.5 to 1.6, and it predicted the changes between one laboratory's films no better than assuming none. In–Zn and In–Ga–Zn oxides read 0.45 to 0.75, and no oxide of Hf or Zr could be checked. Other temperatures are nearly unchecked, and the cold values can be much lower still, as Si₃N₄'s was at 100 K.", "at_300_k_w_per_m_k": 0.803, "along_x_y_and_z_at_300_k_w_per_m_k": [0.823, 0.835, 0.749], "by_temperature_w_per_m_k": {"100 K": 0.437, "150 K": 0.59, "200 K": 0.689, "250 K": 0.755, "300 K": 0.803, "400 K": 0.865, "500 K": 0.903, "600 K": 0.927}}, "dielectric_response": {"method": "Perturbation theory in r²SCAN+rVV10 by our DFT code, on a shifted 2×2×2 mesh, with the ions' part from the harmonic modes at Γ. One soft mode can dominate that part in a cell.", "known_error": "These weren't themselves checked against measurements. In 356 oxide cells both constants were a median 2% above those of a method in VASP, whose static constant erred by about 25% against measured oxides. That one was 1.6 to 1.8 times too high for five of nine films with much La or Zr, and only 0.4 to 0.6 of the four highest measured constants, those of Nb₂O₅, SrTa₂O₆, LaLuO₃ and a bismuth borate.", "electronic_dielectric_constant": 2.44, "static_dielectric_constant": 7.15, "mean_born_charges_e": {"Ca": 2.27, "Li": 1.04, "Mg": 2.01, "Na": 1.08, "O": -1.67, "Si": 2.98}}, "run_times": ["r²SCAN+rVV10 relaxation, perturbation theory with a field and Allen–Feldman sums in our DFT code (98 atoms): 438 s on 16 vCPUs (AMD EPYC)."]}